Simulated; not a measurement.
{"formula": "NaAcOsO6", "space_group": "P312", "property": "effective masses", "method": {"name": "r²SCAN without spin–orbit coupling or phonons, as the bare bands' conductivity masses, averaged over each edge's carriers at 300 K", "program": "The DFT code and BoltzTraP2 26.3.1"}, "notes": ["A carrier's mass is the harmonic mean over directions.", "The distance to the next band is the least at one k-point, among the states within 0.1 eV of the edge.", "Spin–orbit coupling on its heavy atoms can change the masses markedly.", "Coordinates of k are in the reciprocal axes of the conventional cell.", "The remaining notes are on the crystal's structure and ground state.", "The gap in r²SCAN is typically 20 to 30% too narrow, by our tests."], "caution": "Some of these results are doubtful; see the notes after them.", "values": {"electron_mass_mₑ": 1.2, "electron_masses_by_direction_mₑ": {"in the ab plane": 1.5, "along c": 0.82}, "electron_density_of_states_mass_mₑ": 1.1, "effective_density_of_conduction_states_at_300_K_per_cm3": 3e+19, "conduction_bottom_at": "Γ", "distance_to_the_next_conduction_band_eV": 0.38, "hole_mass_mₑ": 6.2, "hole_masses_by_direction_mₑ": {"in the ab plane": 17, "along c": 2.7}, "hole_density_of_states_mass_mₑ": 11, "effective_density_of_valence_states_at_300_K_per_cm3": 8.6e+20, "valence_top_at": "Γ", "distance_to_the_next_valence_band_eV": 0.05}, "structure": {"cell": {"a": 5.51, "c": 5.111}, "sites": [["Na", "1a", 0, 0, 0], ["Ac", "1d", "1/3", "2/3", 0.5], ["Os", "1e", "2/3", "1/3", 0], ["O", "6l", 0.393, 0.0595, 0.7918]], "relaxed_in": "r²SCAN", "starting_structure": "a calculated one from the Alexandria database"}, "ground_state": {"method": "r²SCAN", "program": "dft", "energy_above_hull_meV_per_atom": 22, "magnetic_order": "none"}, "notes_on_the_results": {"notes": ["With spin–orbit coupling the valence top is at a point near k = (0.17, 0, 0), so the holes' masses may differ from these."], "on_the_method": {"known_error": "We have no test on bands as narrow as its holes', whose masses depend strongly on the functional, and whose real carriers often hop as small polarons."}}, "run_times": {"this_property": ["r²SCAN single point with band energies, 2 runs (9 atoms, 80 k-points): 10 s (bands at 60 k-points) and 21 s (bands at 65 k-points) on 4 vCPUs.", "r²SCAN single point with band energies, 3 runs (9 atoms, 80 k-points): from 8 s (bands at 212 k-points) to 22 s (bands at 320 k-points) on 16 vCPUs, summing to 51 s.", "BoltzTraP2, band interpolation and Boltzmann transport (9 atoms, 5 bands, 309 irreducible k-points): 6 s on 4 vCPUs (AMD EPYC).", "Together these used 16 vCPU-minutes."]}}